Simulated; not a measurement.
{"formula": "YCu4Al8", "space_group": "I4/mmm", "property": "Bader charges", "method": {"name": "r²SCAN, with Bader's analysis of the density", "program": "our DFT code", "known_error": "In our tests on over 100 crystals, our DFT code's and VASP's mean charges of an element differed by 0.01 e in the median, and by about 0.3 e at most, in perchlorates, where our DFT code's match a calculation with all the electrons."}, "notes": ["Sites are numbered by element in the order of the structure's list, and are given only where an element's atoms differ by 0.05 e or more.", "A Bader charge is not an oxidation state: in a salt it's usually smaller, and in an alloy it also counts how the atoms share the space.", "Our own script averages the atoms' charges, and gives any maximum of the density on a bond between two like atoms of a non-metal or metalloid to those atoms.", "Electrons between the atoms, as in an electride, count as an atom's unless the density has a maximum there."], "structure": {"cell": {"a": 8.735, "c": 5.098}, "sites": [["Y", "2a", 0, 0, 0], ["Cu", "8f", 0.25, 0.25, 0.25], ["Al", "8i", 0.3481, 0, 0], ["Al", "8j", 0.2802, 0.5, 0]], "relaxed_in": "r²SCAN", "starting_structure": "a calculated one from the Materials Project"}, "values": {"mean_charges_e": {"Y": 1.48, "Cu": -1.5, "Al": 0.57}, "charges_of_unlike_sites_e": {"Al1": 0.48, "Al2": 0.66}, "mean_basin_volumes_Å3": {"Y": 15.7, "Cu": 18.5, "Al": 13.1}}, "ground_state": {"method": "r²SCAN", "program": "our DFT code", "energy_above_hull_meV_per_atom": 0, "magnetic_order": "none"}, "run_times": {"this_property": ["Our DFT code, r²SCAN single point with Bader charges (13 atoms, 500 k-points): 23 s on 4 vCPUs (AMD EPYC)."]}}